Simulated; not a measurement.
{"formula": "CsK2TeF", "space_group": "P4/mmm", "property": "effective masses", "method": {"name": "r²SCAN+rVV10 without spin–orbit coupling or phonons, as the bare bands' conductivity masses, averaged over each edge's carriers at 300 K", "program": "The DFT code and BoltzTraP2 26.3.1", "known_error": "In our tests against HSE06 with spin–orbit coupling, r²SCAN's mean masses were 8% off for the electrons of 12 semiconductors and 13% off for the holes of nine, which were mostly too light."}, "notes": ["A carrier's mass is the harmonic mean over directions.", "The distance to the next band is the least at one k-point, among the states within 0.1 eV of the edge.", "Spin–orbit coupling on its heavy atoms can change the masses markedly.", "Spin–orbit coupling splits a degenerate valence top, and can make the holes' density-of-states mass lighter.", "The remaining notes are on the crystal's structure and ground state.", "The gap in r²SCAN+rVV10 is typically 20 to 30% too narrow, by our tests.", "With spin–orbit coupling a gap in r²SCAN+rVV10 is usually too narrow, so it needn't be nearer the real one than the gap without."], "structure": {"cell": {"a": 5.394, "c": 5.572}, "sites": [["Cs", "1a", 0, 0, 0], ["K", "2e", 0, 0.5, 0.5], ["Te", "1c", 0.5, 0.5, 0], ["F", "1b", 0, 0, 0.5]], "relaxed_in": "r²SCAN+rVV10", "starting_structure": "a calculated one from the Alexandria database"}, "values": {"electron_mass_mₑ": 0.33, "electron_masses_by_direction_mₑ": {"in the ab plane": 0.46, "along c": 0.21}, "electron_density_of_states_mass_mₑ": 0.34, "effective_density_of_conduction_states_at_300_K_per_cm3": 4.9e+18, "conduction_bottom_at": "Γ", "distance_to_the_next_conduction_band_eV": 0.31, "hole_mass_mₑ": 1.1, "hole_masses_by_direction_mₑ": {"in the ab plane": 0.75, "along c": 11}, "hole_density_of_states_mass_mₑ": 2.5, "effective_density_of_valence_states_at_300_K_per_cm3": 9.7e+19, "valence_top_at": "Γ", "distance_to_the_next_valence_band_eV": 0.0}, "ground_state": {"method": "r²SCAN+rVV10", "program": "dft", "energy_above_hull_meV_per_atom": 50, "magnetic_order": "none"}, "notes_on_the_results": {"notes": ["Two bands meet at the valence top, to within 5 meV."]}, "run_times": {"this_property": ["r²SCAN+rVV10 single point with band energies, 3 runs (5 atoms, 54 k-points): from 11 s (bands at 45 k-points) to 14 s (bands at 156 k-points) on 4 vCPUs (Intel Xeon), summing to 38 s.", "r²SCAN+rVV10 single point with band energies, 3 runs (5 atoms, 54 k-points): from 4 s (bands at 244 k-points) to 10 s (bands at 320 k-points) on 16 vCPUs, summing to 22 s.", "BoltzTraP2, band interpolation and Boltzmann transport (5 atoms, 5 bands, 586 irreducible k-points): 14 s on 4 vCPUs (AMD EPYC).", "Together these used 9.3 vCPU-minutes."]}}